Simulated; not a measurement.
{"material": "amorphous SiO₂/largely crystalline HfO₂ with an oxide layer of 75% Ba and 25% La", "family": "dipole layers between amorphous silica and largely crystalline hafnia", "design": {"dopant": "Ba", "codopant": "La", "share": 25}, "added_cations_1e14_per_cm2": {"Ba": 5.44, "La": 1.81}, "method": "Learned potentials made this structure. NEP89 quenched the two films, and PET-MAD relaxed them, and then, with every mass set to 25 u, melted the middle of the stack at 5000 K, held it at 3200 K for 4.5 ps, cooled it to 1400 K in 9 ps and then to 100 K, and relaxed it. r²SCAN at 500 eV (PAW, Γ point, dipole correction) then relaxed it for up to 12 steps, towards 0.12 eV/Å. Atoms tagged 0 stayed where the potentials put them, and those tagged 2 moved as one body. The undoped stacks' and crystalline oxides' values were calculated beforehand in the DFT code, with the same PAW files. A threshold shift is the vacuum step of a blank, which is the same stack with a layer of HfO₂, less this stack's.", "check_against_measurements": "This method missed its check: for six elements, differences between mean shifts were 0.32 V off, where 0.25 was allowed and predicting no change gives 0.44. That supports a large change's direction, and not its size. The other quantities are unchecked. No measured shift was compared for Ba.", "limits": "There is no silicon channel, gate metal or fixed charge, and the layer was put at the interface by hand. The potentials have no explicit long-range electrostatics. PET-MAD's energies favour large dipoles more than r²SCAN's do, so it probably exaggerates differences between layers. The slab's free faces can set its gap. The melt's height is fixed by an assumed volume for each oxide, which the added thickness mostly repeats.", "note": "This is one small glass. Its step scatters from glass to glass by 0.6 to 1.2 V, depending on the layer, so only the mean of many is a prediction. A state's shares are as the DFT code divides it among the atoms, and another division would give other shares.", "zero_of_the_shifts": "The blank only adds HfO₂ to HfO₂, which should shift nothing, yet its vacuum step lies 0.26 ± 0.05 V from that of the stack with no layer, for an unknown cause. So the zero of these shifts is unsure by about that much, and those from the blank were mostly more negative than the measured ones.", "threshold_shift_of_all_cells_V": {"mean": -1.266, "standard_error": 0.076, "cells": 128, "mean_from_the_stack_with_no_layer": -1.001}, "r2SCAN": {"vacuum_step_hafnia_less_silica_eV": -0.801, "slab_gap_eV": 3.898, "highest_filled_state_shares": {"O": 0.89, "Si": 0.0, "Hf": 0.04, "Ba": 0.06, "La": 0.0}, "lowest_empty_state_shares": {"O": 0.55, "Si": 0.02, "Hf": 0.22, "Ba": 0.11, "La": 0.1}, "threshold_shift_V": -1.126, "largest_force_left_eV_per_angstrom": 0.067, "dopants": {"Ba": {"effective_coordination_number": 6.07, "oxygen_bond_angstrom": 2.739, "share_of_its_oxygens_on_Si": 0.61, "share_of_its_oxygens_on_Hf": 0.36}, "La": {"effective_coordination_number": 4.7, "oxygen_bond_angstrom": 2.39, "share_of_its_oxygens_on_Si": 0.67, "share_of_its_oxygens_on_Hf": 0.22}}, "Si_O_Si_bridges": 43, "oxygens_on_one_Si": 10, "O_O_bonds": 0}, "structure_from_the_learned_potentials": {"cell_angstrom": [10.5, 10.5, 30.0], "elements": "O O O O Si O O Si Si Si O O Si O O O O Si Si O O O O O Si Si O Si O O O O O Si Si Si O Si Si Si Si O O O O O O Si O O O O O O O O O O Si Si Si O O Si O O Si O O O Si O O O O O Hf O O Hf O O O O Hf O O O O O O O Hf O Hf O Hf O O Hf O O Hf Hf Hf Hf O Hf Hf O O Hf O O Hf O O O O O O Hf Hf O Hf O O O O O Hf Hf Hf O O Hf O Hf O O Hf O O O Ba O Ba O Ba O O La O Ba O La O Ba O O Ba", "tags": "10110100000110001001000101100101011111111000110110010101111011101001000121111222212212211111221112221112111221121212212121112112121222221221122211111111111111111", "positions_angstrom": [[1.868, 9.115, 10.336], [8.428, 9.501, 7.644], [1.234, 2.748, 9.82], [10.118, 2.865, 14.253], [6.46, 1.243, 6.167], [8.549, 6.26, 11.524], [7.334, 5.438, 5.884], [0.918, 10.482, 6.681], [5.293, 10.36, 8.412], [8.407, 6.592, 6.343], [3.147, 2.494, 6.25], [10.268, 4.923, 10.143], [7.694, 7.646, 11.397], [2.041, 4.934, 6.22], [6.105, 4.55, 8.134], [6.341, 0.931, 7.76], [5.067, 0.115, 10.02], [0.314, 2.493, 8.494], [7.405, 8.448, 8.339], [2.461, 8.362, 12.838], [0.814, 1.424, 7.404], [8.409, 8.034, 5.512], [5.873, 8.886, 7.951], [5.049, 5.169, 10.416], [0.693, 5.272, 7.088], [2.894, 1.45, 13.269], [3.326, 1.483, 11.687], [3.574, 0.929, 6.296], [9.287, 2.164, 8.887], [5.067, 2.701, 9.926], [3.861, 0.274, 7.771], [2.283, 2.788, 13.984], [2.281, 0.068, 5.783], [0.51, 9.254, 9.446], [2.383, 7.921, 11.301], [0.904, 3.747, 13.876], [5.784, 1.689, 12.2], [0.43, 6.381, 9.783], [9.149, 1.28, 10.254], [5.775, 1.76, 13.854], [1.789, 9.192, 14.085], [7.872, 6.982, 7.835], [10.147, 10.115, 5.733], [5.003, 0.852, 5.497], [1.769, 0.3, 13.559], [10.186, 7.84, 9.615], [0.218, 3.897, 7.753], [4.802, 1.439, 10.931], [0.27, 8.672, 14.266], [9.927, 5.966, 6.317], [1.153, 6.205, 8.316], [4.472, 5.707, 12.992], [7.592, 0.254, 5.507], [3.822, 7.398, 10.852], [3.555, 4.084, 8.261], [7.829, 0.886, 10.948], [6.078, 3.299, 14.215], [4.247, 1.162, 14.157], [0.365, 3.604, 10.915], [6.264, 4.364, 6.502], [4.82, 6.349, 11.576], [10.229, 0.038, 10.073], [1.373, 6.655, 11.085], [4.898, 4.13, 9.174], [9.723, 2.497, 11.337], [6.743, 2.852, 6.052], [3.355, 4.049, 6.635], [1.012, 4.124, 12.267], [0.94, 9.397, 7.885], [4.732, 4.597, 5.947], [8.635, 9.6, 6.034], [7.544, 8.403, 9.948], [4.552, 9.552, 22.687], [4.458, 0.981, 17.164], [8.472, 9.463, 18.817], [5.728, 9.558, 18.72], [9.757, 4.358, 19.292], [7.321, 0.806, 24.447], [2.023, 9.55, 22.481], [0.781, 2.552, 24.069], [7.32, 7.808, 24.459], [8.478, 6.098, 18.878], [7.32, 4.301, 24.453], [4.877, 4.306, 24.496], [4.493, 0.796, 19.091], [4.877, 7.8, 24.498], [4.556, 2.554, 22.682], [8.482, 7.826, 20.851], [8.48, 0.777, 20.748], [5.644, 2.831, 19.189], [3.151, 4.318, 20.742], [3.201, 7.754, 20.813], [6.026, 2.553, 24.076], [9.799, 9.552, 22.69], [4.244, 4.262, 18.707], [3.08, 2.486, 18.818], [7.2, 2.398, 20.367], [4.879, 0.805, 24.498], [7.272, 6.061, 22.498], [6.024, 9.552, 24.079], [0.551, 4.372, 20.771], [4.765, 7.366, 17.051], [9.727, 0.661, 18.817], [0.776, 6.053, 24.072], [1.777, 2.59, 20.336], [1.849, 9.562, 20.322], [0.441, 6.07, 18.729], [3.438, 7.802, 22.967], [6.02, 6.053, 24.079], [8.198, 4.298, 20.806], [9.873, 0.963, 16.922], [8.685, 7.804, 22.98], [0.695, 0.829, 20.294], [7.27, 9.554, 22.494], [7.152, 6.168, 20.394], [4.555, 6.055, 22.679], [10.133, 4.306, 24.5], [8.478, 2.622, 18.803], [2.074, 7.806, 24.445], [5.974, 0.758, 20.579], [9.801, 6.056, 22.686], [1.862, 6.078, 20.383], [7.067, 9.566, 20.302], [3.162, 0.806, 20.822], [3.441, 4.304, 22.964], [3.23, 9.489, 18.876], [5.614, 5.634, 19.316], [2.027, 2.555, 22.481], [5.978, 7.835, 20.512], [2.074, 4.3, 24.438], [4.536, 7.773, 19.005], [3.443, 0.803, 22.964], [8.689, 4.305, 22.979], [10.134, 0.804, 24.498], [9.803, 2.556, 22.686], [0.779, 9.55, 24.071], [0.507, 2.907, 18.669], [8.691, 0.804, 22.976], [2.074, 0.801, 24.435], [3.099, 6.116, 18.795], [9.773, 7.807, 19.254], [2.025, 6.059, 22.485], [10.132, 7.801, 24.503], [7.276, 2.558, 22.492], [2.199, 6.68, 16.461], [8.306, 8.526, 12.6], [2.027, 1.519, 16.568], [7.766, 5.682, 14.692], [9.194, 0.247, 13.353], [2.697, 9.1, 15.385], [0.928, 5.149, 14.668], [9.516, 6.648, 13.681], [6.186, 7.166, 11.773], [7.338, 3.949, 11.795], [6.902, 0.852, 14.54], [5.515, 5.479, 15.106], [0.481, 9.383, 18.696], [8.281, 2.77, 16.061], [4.218, 4.454, 16.761], [0.67, 7.8, 20.673], [5.318, 9.606, 15.966]]}, "structure_after_r2SCAN": {"cell_angstrom": [10.5, 10.5, 30.0], "elements": "O O O O Si O O Si Si Si O O Si O O O O Si Si O O O O O Si Si O Si O O O O O Si Si Si O Si Si Si Si O O O O O O Si O O O O O O O O O O Si Si Si O O Si O O Si O O O Si O O O O O Hf O O Hf O O O O Hf O O O O O O O Hf O Hf O Hf O O Hf O O Hf Hf Hf Hf O Hf Hf O O Hf O O Hf O O O O O O Hf Hf O Hf O O O O O Hf Hf Hf O O Hf O Hf O O Hf O O O Ba O Ba O Ba O O La O Ba O La O Ba O O Ba", "tags": "10110100000110001001000101100101011111111000110110010101111011101001000121111222212212211111221112221112111221121212212121112112121222221221122211111111111111111", "positions_angstrom": [[1.911, 9.103, 10.306], [8.428, 9.501, 7.644], [1.245, 2.744, 9.811], [10.196, 2.712, 14.159], [6.46, 1.243, 6.167], [8.595, 6.271, 11.404], [7.334, 5.438, 5.884], [0.918, 10.482, 6.681], [5.293, 10.36, 8.412], [8.407, 6.592, 6.343], [3.147, 2.494, 6.25], [10.285, 4.918, 10.125], [7.709, 7.634, 11.378], [2.041, 4.934, 6.22], [6.105, 4.55, 8.134], [6.341, 0.931, 7.76], [5.098, 0.078, 10.015], [0.314, 2.493, 8.494], [7.405, 8.448, 8.339], [2.632, 8.339, 12.758], [0.814, 1.424, 7.404], [8.409, 8.034, 5.512], [5.873, 8.886, 7.951], [5.065, 5.104, 10.452], [0.693, 5.272, 7.088], [2.948, 1.396, 13.148], [3.343, 1.449, 11.572], [3.574, 0.929, 6.296], [9.287, 2.164, 8.887], [5.073, 2.66, 9.82], [3.861, 0.274, 7.771], [2.343, 2.735, 13.852], [2.281, 0.068, 5.783], [0.536, 9.257, 9.446], [2.455, 7.897, 11.231], [0.941, 3.65, 13.826], [5.806, 1.748, 12.105], [0.431, 6.385, 9.783], [9.156, 1.262, 10.249], [5.825, 1.708, 13.752], [1.909, 9.139, 13.988], [7.872, 6.982, 7.835], [10.147, 10.115, 5.733], [5.003, 0.852, 5.497], [1.836, 0.238, 13.457], [10.205, 7.851, 9.619], [0.218, 3.897, 7.753], [4.831, 1.439, 10.858], [0.413, 8.563, 14.144], [9.927, 5.966, 6.317], [1.153, 6.205, 8.316], [4.43, 5.745, 12.98], [7.592, 0.254, 5.507], [3.871, 7.347, 10.739], [3.555, 4.084, 8.261], [7.851, 0.822, 10.929], [6.142, 3.225, 14.159], [4.298, 1.093, 14.026], [0.364, 3.596, 10.894], [6.264, 4.364, 6.502], [4.834, 6.327, 11.557], [10.274, 0.044, 10.077], [1.398, 6.657, 11.072], [4.898, 4.13, 9.174], [9.731, 2.485, 11.318], [6.743, 2.852, 6.052], [3.355, 4.049, 6.635], [0.985, 4.143, 12.246], [0.94, 9.397, 7.885], [4.732, 4.597, 5.947], [8.635, 9.6, 6.034], [7.537, 8.413, 9.946], [4.764, 9.305, 22.363], [4.769, 0.809, 16.886], [8.693, 9.199, 18.49], [5.963, 9.295, 18.408], [10.009, 4.124, 18.975], [7.533, 0.558, 24.123], [2.236, 9.303, 22.157], [0.993, 2.305, 23.745], [7.533, 7.561, 24.134], [8.699, 5.858, 18.534], [7.533, 4.054, 24.129], [5.09, 4.059, 24.171], [4.734, 0.552, 18.794], [5.09, 7.553, 24.174], [4.769, 2.307, 22.358], [8.697, 7.572, 20.523], [8.706, 0.51, 20.434], [5.898, 2.648, 18.916], [3.37, 4.088, 20.424], [3.421, 7.528, 20.489], [6.238, 2.306, 23.752], [10.012, 9.304, 22.366], [4.45, 4.035, 18.45], [3.335, 2.231, 18.549], [7.443, 2.154, 20.061], [5.091, 0.558, 24.174], [7.484, 5.814, 22.174], [6.237, 9.305, 23.755], [0.764, 4.122, 20.473], [4.974, 7.138, 16.728], [9.912, 0.38, 18.458], [0.988, 5.806, 23.748], [1.992, 2.348, 20.015], [2.075, 9.316, 19.982], [0.673, 5.837, 18.436], [3.65, 7.555, 22.643], [6.233, 5.806, 23.755], [8.423, 4.061, 20.478], [10.002, 0.717, 16.577], [8.897, 7.557, 22.656], [0.93, 0.594, 19.859], [7.483, 9.307, 22.17], [7.385, 5.92, 20.061], [4.767, 5.807, 22.355], [10.346, 4.059, 24.176], [8.752, 2.34, 18.523], [2.286, 7.559, 24.121], [6.207, 0.517, 20.254], [10.013, 5.809, 22.362], [2.075, 5.847, 20.078], [7.294, 9.314, 19.986], [3.366, 0.55, 20.51], [3.653, 4.057, 22.64], [3.469, 9.258, 18.552], [5.849, 5.442, 18.95], [2.24, 2.308, 22.157], [6.203, 7.586, 20.22], [2.287, 4.052, 24.114], [4.777, 7.527, 18.718], [3.655, 0.556, 22.64], [8.901, 4.058, 22.654], [10.346, 0.557, 24.174], [10.016, 2.309, 22.362], [0.992, 9.303, 23.747], [0.79, 2.756, 18.302], [8.904, 0.557, 22.652], [2.286, 0.553, 24.111], [3.324, 5.904, 18.509], [10.003, 7.559, 18.941], [2.237, 5.812, 22.161], [10.344, 7.554, 24.178], [7.489, 2.311, 22.168], [2.313, 6.58, 16.255], [8.323, 8.468, 12.608], [2.243, 1.331, 16.347], [7.915, 5.503, 14.425], [9.329, 0.164, 13.332], [2.803, 9.077, 15.295], [0.953, 5.022, 14.66], [9.659, 6.557, 13.529], [6.217, 7.108, 11.771], [7.401, 3.973, 11.817], [6.966, 0.774, 14.367], [5.628, 5.416, 15.015], [0.722, 9.089, 18.337], [8.326, 2.651, 15.897], [4.342, 4.225, 16.524], [0.881, 7.566, 20.374], [5.472, 9.404, 15.634]]}, "run_times": ["melt and quench of 2 cells with the learned potential PET-MAD, 64 runs (161 atoms): 2,527 to 5,559 s each on 4 vCPUs (AMD EPYC, Intel Xeon).", "r²SCAN relaxation, 128 runs (161 atoms): 138 to 1,475 s each on 16 vCPUs (AMD EPYC, Intel Xeon).", "HSE06 single point, 4 runs (161 atoms): 414 to 770 s each on 16 vCPUs (AMD EPYC, Intel Xeon)."]}